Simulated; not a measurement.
{"formula": "Cu3Ga7Se12", "space_group": "Cm", "property": "plasma frequency and Fermi velocity", "method": {"name": "r²SCAN", "program": "The DFT code and BoltzTraP2 26.3.1", "known_error": "In our tests on 28 metals, its plasma frequencies missed the measured ones by 13% in the median and were mostly too high, most of all in the magnets Fe and FeSn, at 1.7 and 2.6 times the measured."}, "notes": ["The remaining notes are on the crystal's structure and ground state.", "r²SCAN puts Cu's and Ag's filled d levels too high, so such a compound's gap is typically 0.6 to 1.1 eV too narrow, and can close."], "caution": "Some of these results are doubtful; see the notes after them.", "values": {"plasma_frequency_eV": null, "rms_fermi_velocity_1e5_m_per_s": null, "resistivity_times_mean_free_path_1e-16_ohm_m2": null}, "structure": {"cell": {"a": 20.608, "b": 3.901, "c": 15.646, "beta": 124.74}, "sites": [["Cu", "2a", 0, 0, 0], ["Cu", "2a", 0.0026, 0, 0.258], ["Cu", "2a", 0.336, 0, 0.2593], ["Ga", "2a", 0.3256, 0, 0.7466], ["Ga", "2a", 0.3352, 0, 0.9888], ["Ga", "2a", 0.6622, 0, 0.4964], ["Ga", "2a", 0.6649, 0, 1.0006], ["Ga", "2a", 0.6736, 0, 0.2563], ["Ga", "2a", 0.9947, 0, 0.4927], ["Ga", "2a", 0.9982, 0, 0.7372], ["Se", "2a", 0.2457, 0, 0.8074], ["Se", "2a", 0.255, 0, 0.0669], ["Se", "2a", 0.2558, 0, 0.3232], ["Se", "2a", 0.2528, 0, 0.5575], ["Se", "2a", 0.5828, 0, 0.0636], ["Se", "2a", 0.5828, 0, 0.3099], ["Se", "2a", 0.5867, 0, 0.5698], ["Se", "2a", 0.5879, 0, 0.8115], ["Se", "2a", 0.9153, 0, 0.3094], ["Se", "2a", 0.915, 0, 0.558], ["Se", "2a", 0.9181, 0, 0.8111], ["Se", "2a", 0.9214, 0, 0.0689]], "relaxed_in": "r²SCAN", "starting_structure": "a calculated one from the Materials Project"}, "ground_state": {"method": "r²SCAN", "program": "dft", "energy_above_hull_meV_per_atom": 32, "magnetic_order": "none"}, "notes_on_the_results": {"notes": ["BoltzTraP2 interpolated the bands from 842 irreducible k-points. The sums over the Fermi surface are at 300 K, without spin–orbit coupling. The plasma frequency is Drude's, unscreened. All electrons are taken to have one mean free path λ, which isn't calculated. Correlations that make electrons heavier are left out. The figures below failed a check, so they are only a guide, and aren't given as values.", "The plasma frequency is 0.44 eV along b, 0.31 along a and 0.22 normal to the ab plane, with a root mean square of 0.34. The root-mean-square velocity is 2.39 × 10⁵ m/s. On their own k-mesh, these sums have 0.018 states per eV and atom at the Fermi level.", "The resistivity times λ is 668 × 10⁻¹⁶ Ω m² along b, 1600 at 3° from a and 3300 at 3° from the normal to the ab plane, with a harmonic mean of 1200. A product of over 999 isn't given as a value, since it is only rough, and the k-mesh's noise can make it far too low.", "With under 0.02 states per eV and atom at the Fermi level the sums are unsure, since the k-meshes may miss or misjudge such small pockets of carriers. The valence and conduction bands overlap by next to nothing, if at all, so the number of carriers depends strongly on the temperature."]}, "run_times": {"this_property": ["r²SCAN single point with band energies, 7 runs (22 atoms, 96 k-points): from 54 s (bands at 43 k-points) to 6.5 min (bands at 842 k-points) on 16 vCPUs (AMD EPYC), summing to 20 min.", "BoltzTraP2, band interpolation and Boltzmann transport, 4 runs (22 atoms, 4 bands): from 2 s (43 irreducible k-points) to 4 s (842 irreducible k-points) on 4 vCPUs (AMD EPYC), summing to 10 s.", "Together these used 5.2 vCPU-hours."]}}